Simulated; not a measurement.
{"formula": "BeHCl", "space_group": "Cmc2_1", "property": "Bader charges", "method": {"name": "r²SCAN+rVV10, with Bader's analysis of the density", "program": "our DFT code", "known_error": "In our tests on over 100 crystals, our DFT code's and VASP's mean charges of an element differed by 0.01 e in the median, and by about 0.3 e at most, in perchlorates, where our DFT code's match a calculation with all the electrons."}, "notes": ["A Bader charge is not an oxidation state: in a salt it's usually smaller, and in an alloy it also counts how the atoms share the space.", "Our own script averages the atoms' charges, and gives any maximum of the density on a bond between two like atoms of a non-metal or metalloid to those atoms.", "The remaining notes are on the crystal's structure and ground state.", "The gap in r²SCAN+rVV10 is typically 20 to 30% too narrow, by our tests."], "structure": {"cell": {"a": 3.264, "b": 12.705, "c": 4.104}, "sites": [["Be", "4a", 0, 0.0597, 0], ["H", "4a", 0, 0.0403, 0.3434], ["Cl", "4a", 0, 0.3525, 0.3955]], "relaxed_in": "r²SCAN+rVV10", "starting_structure": "a calculated one from the Alexandria database"}, "values": {"mean_charges_e": {"Be": 1.69, "H": -0.84, "Cl": -0.86}, "mean_basin_volumes_Å3": {"Be": 1.9, "H": 10.4, "Cl": 30.2}}, "ground_state": {"method": "r²SCAN+rVV10", "program": "our DFT code", "energy_above_hull_meV_per_atom": 0, "magnetic_order": "none"}, "run_times": {"this_property": ["Our DFT code, r²SCAN+rVV10 single point with Bader charges (6 atoms, 450 k-points): 12 s on 4 vCPUs (Intel Xeon)."]}}